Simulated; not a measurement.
{"formula": "CsCdIBr2", "space_group": "P2_1/m", "property": "electric field gradients and quadrupole couplings", "method": {"name": "r²SCAN+rVV10", "program": "dft", "known_error": "In our tests on 74 crystals, 83 quadrupole couplings of various elements lay typically 10% from the measured ones, and within 25% four times in five, though small ones can be far off."}, "notes": ["The gradients are for atoms at rest. Vzz is the tensor's principal value of largest size. A coupling is the size of eQVzz/h, for the isotope's tabulated quadrupole moment Q (Stone, IAEA, INDC(NDS)-0833, 2021). A site's number counts its element's sites in the structure's order.", "Spin–orbit coupling is left out, which can move the gradients at and beside I. In our tests it moved some heavy elements' by next to nothing, and Bi's in Bi₂Se₃ by over half.", "The remaining notes are on the crystal's structure and ground state.", "The gap of a halide in r²SCAN+rVV10 is typically 25 to 35% too narrow, by our tests.", "With spin–orbit coupling a gap in r²SCAN+rVV10 is usually too narrow, so it needn't be nearer the real one than the gap without."], "caution": "The crystal's structure or ground state is in some doubt; see the notes after the results.", "structure": {"cell": {"a": 8.057, "b": 6.109, "c": 7.911, "beta": 82.5}, "sites": [["Cs", "2e", 0.1221, 0.25, 0.3078], ["Cd", "2e", 0.4536, 0.25, 0.8201], ["I", "2e", 0.1155, 0.25, 0.8112], ["Br", "2e", 0.5566, 0.25, 0.1227], ["Br", "2e", 0.6844, 0.25, 0.5652]], "relaxed_in": "r²SCAN+rVV10", "starting_structure": "a calculated one from the Alexandria database"}, "values": {"sites": {"Cs": {"Vzz_1e21_V_per_m2": 3.97, "asymmetry": 0.17, "isotope": "133Cs", "quadrupole_coupling_size_MHz": 0.329, "highest_NQR_line_MHz": 0.07}, "Cd": {"Vzz_1e21_V_per_m2": 14.0, "asymmetry": 0.42}, "I": {"Vzz_1e21_V_per_m2": 39.7, "asymmetry": 0.18, "isotope": "127I", "quadrupole_coupling_size_MHz": 661, "highest_NQR_line_MHz": 197}, "Br1": {"Vzz_1e21_V_per_m2": -16.7, "asymmetry": 0.74, "Vzz_axis": "at 89° to its shortest bond (to Cd)", "isotope": "79Br", "quadrupole_coupling_size_MHz": 125, "highest_NQR_line_MHz": 67.9}, "Br2": {"Vzz_1e21_V_per_m2": 27.3, "asymmetry": 0.06, "Vzz_axis": "towards a neighbouring Cd", "isotope": "79Br", "quadrupole_coupling_size_MHz": 204, "highest_NQR_line_MHz": 102}}}, "ground_state": {"method": "r²SCAN+rVV10", "program": "dft", "energy_above_hull_meV_per_atom": 53, "magnetic_order": "none"}, "notes_on_the_results": {"notes": ["By Löwdin's projections, Br1's p orbital along the axis of Vzz holds 1.91 electrons, and the two across it 1.84 each on average; Br2's p orbital along the axis of Vzz holds 1.73 electrons, and the two across it 1.90 each on average. These counts move charge from anions to cations, so they compare only between sites with like neighbours, and to about 0.03 electron. In our tests an imbalance of under 0.2 electron followed the gradient poorly.", "The remaining notes are on the crystal's structure and ground state.", "The crystal's relaxation moved far from the starting structure."]}, "run_times": {"this_property": ["r²SCAN+rVV10 single point with electric field gradients (10 atoms, 90 k-points): 46 s on 4 vCPUs (Intel Xeon).", "r²SCAN+rVV10 single point (10 atoms, 90 k-points): 58 s on 4 vCPUs (Intel Xeon).", "Together these used 6.9 vCPU-minutes."]}}